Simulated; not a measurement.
{"formula": "Tl8SeI3Cl3", "space_group": "R-3m", "property": "orbital make-up of the electronic states", "method": {"name": "r²SCAN+rVV10, with Löwdin's projections of the states", "program": "our DFT code", "known_error": "In our tests on 61 crystals, our DFT code and VASP agreed within 0.05 eV on a centre and 1 point on a share nine times in ten, but another choice of orbitals often changes a share by 10 to 60% of itself, and typically moves a centre by 0.1 eV, or by 0.3 for an early metal's d and 0.7 for a metal's p."}, "notes": ["Our DFT code projects the states on free atoms' orbitals, made orthogonal by Löwdin's method, and our own script averages over energy, so counts and shares are approximate.", "A shell's centre is the mean energy of the middle 80% of its filled states, over all its element's atoms, and its marks are the means around their 10% and 90% points. Its count includes its share of the bonds, so a formally empty shell has one too.", "Energies are from the valence-band top, and states are counted down to −17 eV. A shell may have gaps between its marks, so its centre is a mean and needn't be a level. Weight in a distant band can pull a mark far out, and the centre too.", "The shares of the highest filled and the lowest empty state are means over any states that are degenerate with them. Those within 0.3 eV can differ, since a flatter band nearby can outweigh that state.", "The rest of the states lies in shells that aren't named, such as most elements' outer s, or in no orbital, as between the atoms.", "These states are calculated without spin–orbit coupling, which would split I 5p, Se 4p and Tl 6p.", "The remaining notes are on the crystal's structure and ground state.", "Without spin–orbit coupling, the gap in r²SCAN+rVV10 of a halide of Tl or Pb is typically about 10% too narrow.", "With spin–orbit coupling a gap in r²SCAN+rVV10 is usually too narrow, so it needn't be nearer the real one than the gap without."], "values": {"filled_shells": {"Tl 6s": {"electrons_per_atom": 1.9, "centre_eV": -4.32, "lower_mark_eV": -5.5, "upper_mark_eV": -0.9}, "Tl 6p": {"electrons_per_atom": 0.9, "centre_eV": null, "lower_mark_eV": null, "upper_mark_eV": -0.7}, "Se 4p": {"electrons_per_atom": 4.5, "centre_eV": -1.43, "lower_mark_eV": -4.8, "upper_mark_eV": -0.4}, "I 5p": {"electrons_per_atom": 5.2, "centre_eV": -1.86, "lower_mark_eV": -4.0, "upper_mark_eV": -0.9}, "Cl 3p": {"electrons_per_atom": 5.4, "centre_eV": -2.88, "lower_mark_eV": -4.8, "upper_mark_eV": -1.5}}, "shares_within_0.3_eV_of_the_valence_band_top_percent": {"Tl 6s": 28, "Se 4p": 26, "I 5p": 25, "Tl 6p": 11, "Cl 3p": 9, "the rest": 1}, "shares_within_0.3_eV_of_the_conduction_band_bottom_percent": {"Tl 6p": 82, "Se 4p": 2, "Tl 6s": 1, "the rest": 14}, "shares_of_the_highest_filled_state_percent": {"Tl 6s": 30, "I 5p": 26, "Se 4p": 26, "Cl 3p": 9, "Tl 6p": 8, "the rest": 1}, "shares_of_the_lowest_empty_state_percent": {"Tl 6p": 86, "the rest": 14}}, "structure": {"cell": {"a": 9.13, "c": 23.934}, "sites": [["Tl", "6c", 0, 0, 0.2596], ["Tl", "18h", 0.1632, 0.8368, 0.0716], ["Se", "3a", 0, 0, 0], ["I", "9d", 0.5, 0, 0.5], ["Cl", "9e", 0.5, 0, 0]], "relaxed_in": "r²SCAN+rVV10", "starting_structure": "a calculated one from the Alexandria database"}, "ground_state": {"method": "r²SCAN+rVV10", "program": "our DFT code", "energy_above_hull_meV_per_atom": 69, "magnetic_order": "none"}, "notes_on_the_results": {"notes": ["Part of Tl 6p lies far down, among the s bands, which pull its lower mark down to −13.1 eV, and can pull its centre too, which comes out at −3.81 eV, so neither is given as a value."]}, "run_times": {"this_property": ["Our DFT code, r²SCAN+rVV10 single point with density of states (15 atoms, 4×4×4 k-mesh, 8×8×8 k-mesh for the density of states): 58 s on 16 vCPUs (Intel Xeon)."]}}